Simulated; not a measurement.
{"formula": "Sc3SnCN", "space_group": "P-3m1", "property": "Mössbauer parameters", "of": {"nucleus": "119Sn"}, "method": {"name": "r²SCAN", "program": "dft", "known_error": "In our tests its isomer shifts missed 27 measured ones by 0.12 mm/s on average, and its splittings were typically a quarter off, and too large for tin(II)."}, "notes": ["The parameters are for atoms at rest. Velocities are for the γ ray of 23.87 keV. The splitting has the sign of eQVzz, for the excited level's tabulated quadrupole moment Q of −132 mb (Stone, IAEA, INDC(NDS)-0833, 2021).", "The hyperfine field rests on the calculated magnetic order, leaves out its orbital and dipolar parts, and isn't given as a value. At Sb in Pd₂MnSb it was 15% too large (Phys. Rev. C 13, OSTI 7362589).", "The isomer shift is against CaSnO₃ or SnO₂, from the density at the nucleus by a straight line that is fitted to the measured shifts of 27 sites. How well it ranks similar crystals hasn't been tested.", "Spin–orbit coupling is left out, which can move the gradients at and beside Sn. In our tests it moved some heavy elements' by next to nothing, and Bi's in Bi₂Se₃ by over half.", "The gradients are those of the magnetic state, whose order, uneven filling of the orbitals or slight distortion can give a site a gradient or an asymmetry that the structure's symmetry forbids."], "caution": "The crystal's structure or ground state is in some doubt; see the notes after the results.", "structure": {"cell": {"a": 3.298, "c": 20.179}, "sites": [["Sc", "1a", 0, 0, 0], ["Sc", "1b", 0, 0, 0.5], ["Sc", "2d", "1/3", "2/3", 0.1213], ["Sc", "2d", "1/3", "2/3", 0.3739], ["Sn", "2c", 0, 0, 0.2438], ["C", "2d", "1/3", "2/3", 0.5715], ["N", "2d", "1/3", "2/3", 0.9343]], "relaxed_in": "r²SCAN", "starting_structure": "a calculated one from the Open Quantum Materials Database"}, "values": {"sites": {"Sn": {"isomer_shift_mm_per_s": 2.24, "quadrupole_splitting_mm_per_s": 3.09, "Vzz_1e21_V_per_m2": -37.2, "asymmetry": 0, "Vzz_axis": "along c", "contact_hyperfine_field_T": null}}}, "ground_state": {"method": "r²SCAN", "program": "dft", "energy_above_hull_meV_per_atom": 80, "magnetic_order": "ferromagnetic", "kind_of_order_is_decided_in_this_method": false}, "notes_on_the_results": {"notes": ["At Sn the calculation gives a contact hyperfine field of −0.3 T, counted as positive along the crystal's net spin moment.", "By Löwdin's projections, Sn's valence shell holds 1.53 s and 2.93 p electrons, of which the p orbital along the axis of Vzz holds 1.34 electrons, and the two across it 0.80 each on average. These counts move charge from anions to cations, so they compare only between sites with like neighbours, and to about 0.03 electron. In our tests such counts followed large changes of a gradient, but not always those of about 10%. In a few test crystals an s electron was worth about +3.6 mm/s of shift, and a p electron −0.4.", "The remaining notes are on the crystal's structure and ground state.", "The magnetic order is undecided, since no order with opposed spins was tried. DFT often gives a metal weak moments that the real one lacks, so this one's may not be real."]}, "run_times": {"this_property": ["r²SCAN single point with electric field gradients, 2 runs (12 atoms, spin-polarised): 22 s (450 k-points) and 56 s (1,444 k-points) on 16 vCPUs.", "r²SCAN single point (12 atoms, 450 k-points, spin-polarised): 29 s on 16 vCPUs (AMD EPYC).", "Together these used 29 vCPU-minutes."]}}